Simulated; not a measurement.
{"formula": "Ni3Ga2Al", "space_group": "P4/mmm", "property": "Bader charges", "method": {"name": "r²SCAN, with Bader's analysis of the density", "program": "our DFT code", "known_error": "In our tests on over 100 crystals, our DFT code's and VASP's mean charges of an element differed by 0.01 e in the median, and by about 0.3 e at most, in perchlorates, where our DFT code's match a calculation with all the electrons."}, "notes": ["Sites are numbered by element in the order of the structure's list, and are given only where an element's atoms differ by 0.05 e or more.", "A Bader charge is not an oxidation state: in a salt it's usually smaller, and in an alloy it also counts how the atoms share the space.", "Our own script averages the atoms' charges, and gives any maximum of the density on a bond between two like atoms of a non-metal or metalloid to those atoms.", "Electrons between the atoms, as in an electride, count as an atom's unless the density has a maximum there."], "structure": {"cell": {"a": 2.882, "c": 8.564}, "sites": [["Ni", "1a", 0, 0, 0], ["Ni", "2g", 0, 0, 0.3341], ["Ga", "2h", 0.5, 0.5, 0.1679], ["Al", "1d", 0.5, 0.5, 0.5]], "relaxed_in": "r²SCAN", "starting_structure": "a calculated one from the Alexandria database"}, "values": {"mean_charges_e": {"Ni": -0.84, "Ga": 0.31, "Al": 1.89}, "charges_of_unlike_sites_e": {"Ni1": -0.35, "Ni2": -1.08}, "mean_basin_volumes_Å3": {"Ni": 13.9, "Ga": 11.9, "Al": 5.8}}, "ground_state": {"method": "r²SCAN", "program": "our DFT code", "energy_above_hull_meV_per_atom": 24, "magnetic_order": "none"}, "run_times": {"this_property": ["Our DFT code, r²SCAN single point with Bader charges (6 atoms, 1,152 k-points): 20 s on 4 vCPUs (AMD EPYC)."]}}